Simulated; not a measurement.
{"material": "HfO2 with Sn on 6.25% of the cation sites, as a (001) film at +2% biaxial strain", "series": ["HfO2 with 2 X on cation sites, in a cell of 32 formula units, as a (001) film at +2% strain: the element X changes", "Fluorite oxides with 2 Sn on cation sites, in a cell of 32 formula units, as a (001) film at +2% strain: the host changes", "HfO2 with 2 Sn on cation sites, in a cell of 32 formula units, as a (001) film: the strain changes"], "method": "Plane-wave PAW DFT in our DFT code, with static nuclei, in a neutral periodic cell of 32 formula units, Hf30Sn2O64. Structures were searched with the learned potential PET-MAD, which also proposed the steps, and relaxed on r²SCAN+rVV10's forces at the k-point (¼, ¼, ¼). Values in r²SCAN, PBEsol and LDA are each relaxed again in that functional, on its own lattice, and HSE06's are single points on the r²SCAN+rVV10 structures. Energies, gaps and charges are taken on four k-points that include Γ, after a search for lower electronic states, which also tries spin in the main method, and in the others if the gap is narrow. A gap is between the last filled and the first empty level there, a defect's included. The smooth cutoff is centred at 570 eV, or 510 eV in HSE06. The film is a bulk cell with no surfaces, whose plane is held at this strain from the same composition's stress-free polar phase (positive is tensile). It can stretch and shear out of that plane. The polar phase's long axis is a, its polar and spacer layers alternate along b, and its polar axis is c. Space groups are those of the pure oxides. Each phase was tested for a plateau by relaxing its atoms further, towards 0.001 eV/Å, and then its cell if they moved, and any fall of over 0.5 meV per formula unit was kept. The cations are in one fixed quasi-random arrangement. Coordinations are Hoppe's effective ones, with their weighted bond lengths. The search for the tetragonal phase leans against forms in which Hf and Zr lose their eighth bond, and of two searches for a sevenfold phase, one that keeps it whole is preferred to one that half collapses. Each rival phase is clamped to the same plane, in the lowest of the orientations that fit it best. The polar phase has the film's named orientation, and is listed again in its own lowest one, which is the fair match for its rivals. Lattices are in the first one's axes. The orientations that are tried follow the pure phase's shape and symmetry, so with dopants or vacancies an untried one can lie lower. The other methods keep the main one's orientations, which needn't be their lowest, as the functionals differ in how far they favour a denser one. A phase that wasn't found may last in an orientation that fits less well. Two cells' levels are lined up by the mean electrostatic potential at their O atoms. There is no vibrational, surface or interface energy.", "known_errors": ["The checks against measurements give mean differences, for r²SCAN+rVV10 unless another method is named. Our marks were set beforehand. A value's is in brackets, and changes between compositions or stresses have to be within 50% of their size, with 80% going the right way.", "The polar phase's lattice constants, against measured ones of HfO2 with Ce, Y or Zr and of ZrO2: 0.6% off on 16 values (mark 1%). This met our marks.", "The HSE06 gap, against a film of Hf0.5Zr0.5O2: 6% too high on 1 value (mark 10%). This met our marks.", "The tetragonal phase's energy over the monoclinic's at 0 K, against the heats of that change in hot HfO2 and ZrO2: 28% too high on 2 values (mark 30%); the change is 98% off. This missed our marks.", "Whether the dopants with which one lab found a high remanent polarisation (Y, La, Sr, Ba, Nd, Sm and Er) favour polar over monoclinic HfO2, at 6.25%, more than those with a low one (Al, Ga, In, Mg, Co and Ni): 42 of 42 pairs go the right way. This met our marks. The order within either group wasn't tested.", "Which way HfO2's phases move with more Y, Sr, Ba, Mg or Ce, against experiment: 5 of 6 go the right way. This met our marks. The wrong one is Mg's.", "Other dopants weren't checked, nor the effects of vacancies or strain.", "VASP's r²SCAN+rVV10 differs by 6% on 23 energies (of 36 meV per formula unit on average).", "In undoped crystals, on 33 energies (of 47 meV per formula unit on average), the differences from the RPA are 6% for r²SCAN+rVV10, 33% for r²SCAN, 13% for PBEsol, 35% for LDA and 50% for HSE06.", "A doped cell's stress-free phases are searched twice, the second time harder. So a lower form may remain.", "Another quasi-random arrangement of the dopants changed 84 energies between phases by 24% on average, and 28 meV per formula unit at most."], "energy_over_the_polar_phase_meV_per_formula_unit": {"monoclinic (P2₁/c)": {"r²SCAN+rVV10": -70.7, "r²SCAN": -87.1, "PBEsol": -85.5, "LDA": -76.6, "HSE06": -86.5, "methods_agree_on_the_sign": "yes"}, "antipolar orthorhombic (Pbca)": {"r²SCAN+rVV10": -21.0, "r²SCAN": -10.7, "PBEsol": -18.1, "LDA": -24.4, "HSE06": -5.1, "methods_agree_on_the_sign": "yes"}, "non-polar orthorhombic (Pbcn)": {"r²SCAN+rVV10": 105.3, "r²SCAN": 68.8, "PBEsol": 99.3, "LDA": 150.4, "HSE06": 33.4, "methods_agree_on_the_sign": "yes"}, "best-oriented polar": {"r²SCAN+rVV10": -14.0, "r²SCAN": -14.2, "PBEsol": -12.7, "LDA": -12.5, "HSE06": -10.9, "methods_agree_on_the_sign": "yes"}}, "lowest_of_these": {"r²SCAN+rVV10": "monoclinic", "r²SCAN": "monoclinic", "PBEsol": "monoclinic", "LDA": "monoclinic", "HSE06": "monoclinic"}, "changes": {"from": "HfO2 with Sn on 6.25% of the cation sites, as a (001) film at 0% biaxial strain", "the monoclinic (P2₁/c) phase's energy over that of the polar phase in the film's named orientation, in meV per formula unit": {"r²SCAN+rVV10": -37.5, "r²SCAN": -40.5, "PBEsol": -37.2, "LDA": -37.7, "HSE06": -34.3, "methods_agree_on_the_sign": "yes"}, "the antipolar orthorhombic (Pbca) phase's energy over that of the polar phase in the film's named orientation, in meV per formula unit": {"r²SCAN+rVV10": -4.2, "r²SCAN": 0.8, "PBEsol": -4.2, "LDA": -7.6, "HSE06": 3.0, "methods_agree_on_the_sign": "no"}, "the non-polar orthorhombic (Pbcn) phase's energy over that of the polar phase in the film's named orientation, in meV per formula unit": {"r²SCAN+rVV10": 44.6, "r²SCAN": 49.3, "PBEsol": 40.6, "LDA": 36.8, "HSE06": 48.4, "methods_agree_on_the_sign": "yes"}, "the best-oriented polar phase's energy over that of the polar phase in the film's named orientation, in meV per formula unit": {"r²SCAN+rVV10": -14.0, "r²SCAN": -14.2, "PBEsol": -12.7, "LDA": -12.5, "HSE06": -10.9, "methods_agree_on_the_sign": "yes"}, "the polar phase's gap, in eV": {"r²SCAN+rVV10": -0.03, "r²SCAN": 0.04, "PBEsol": -0.05, "LDA": -0.12, "HSE06": -0.03, "methods_agree_on_the_sign": "no"}, "the polar phase's last filled and first empty levels, in eV": {"HSE06": [-0.02, -0.05]}}, "phases": {"polar orthorhombic (Pca2₁)": {"search": "PET-MAD relaxed 17 starts, of which 17 kept this phase, and r²SCAN+rVV10 refined 1.", "r²SCAN+rVV10": {"a_b_c_A": [5.34, 5.116, 4.997], "angles_deg": [90.3, 90.0, 90.0], "volume_per_cation_site_A3": 34.13, "by_element": {"Sn": {"coordination": 6.0, "bond_A": 2.098, "bader_charge_e": 2.58}, "Hf": {"coordination": 6.6, "bond_A": 2.14, "bader_charge_e": 2.74}, "O": {"coordination": 3.3, "bond_A": 2.138, "bader_charge_e": -1.36}}, "mean_anion_shifts_from_fluorite_A": {"tetragonal_along_a": 0.384, "polar_along_c": 0.248, "antipolar_along_c": 0.271}, "mean_stress_in_the_plane_GPa": 8.0, "rms_shift_from_the_pure_phase_A": 0.08}, "r²SCAN": {"a_b_c_A": [5.36, 5.128, 5.017], "angles_deg": [90.4, 90.0, 90.0]}, "PBEsol": {"a_b_c_A": [5.339, 5.117, 4.994], "angles_deg": [90.3, 90.0, 90.0]}, "LDA": {"a_b_c_A": [5.29, 5.077, 4.942], "angles_deg": [90.3, 90.0, 90.0]}, "gap_eV": {"r²SCAN+rVV10": 4.44, "r²SCAN": 4.5, "PBEsol": 3.71, "LDA": 3.7, "HSE06": 5.55}}, "monoclinic (P2₁/c)": {"search": "PET-MAD relaxed 18 starts, of which 18 kept this phase, and r²SCAN+rVV10 refined 2.", "r²SCAN+rVV10": {"a_b_c_A": [5.34, 5.116, 5.112], "angles_deg": [90.0, 99.3, 90.0], "volume_per_cation_site_A3": 34.45, "by_element": {"Sn": {"coordination": 6.3, "bond_A": 2.1, "bader_charge_e": 2.61}, "Hf": {"coordination": 6.7, "bond_A": 2.123, "bader_charge_e": 2.73}, "O": {"coordination": 3.4, "bond_A": 2.124, "bader_charge_e": -1.36}}, "mean_stress_in_the_plane_GPa": -0.1}, "r²SCAN": {"a_b_c_A": [5.36, 5.128, 5.125], "angles_deg": [90.0, 99.3, 90.0]}, "PBEsol": {"a_b_c_A": [5.339, 5.117, 5.114], "angles_deg": [90.0, 99.6, 90.0]}, "LDA": {"a_b_c_A": [5.29, 5.077, 5.071], "angles_deg": [90.0, 99.7, 90.0]}, "gap_eV": {"r²SCAN+rVV10": 4.28, "r²SCAN": 4.29, "PBEsol": 3.58, "LDA": 3.61, "HSE06": 5.36}, "last_filled_and_first_empty_levels'_shifts_from_the_polar_phase_eV": {"HSE06": [0.09, -0.09]}}, "antipolar orthorhombic (Pbca)": {"search": "PET-MAD relaxed 18 starts, of which 18 kept this phase, and r²SCAN+rVV10 refined 1.", "r²SCAN+rVV10": {"a_b_c_A": [5.34, 5.116, 4.915], "volume_per_cation_site_A3": 33.56, "by_element": {"Sn": {"coordination": 6.8, "bond_A": 2.145, "bader_charge_e": 2.58}, "Hf": {"coordination": 6.8, "bond_A": 2.148, "bader_charge_e": 2.73}, "O": {"coordination": 3.4, "bond_A": 2.146, "bader_charge_e": -1.36}}, "mean_stress_in_the_plane_GPa": 8.1}, "r²SCAN": {"a_b_c_A": [5.36, 5.128, 4.928]}, "PBEsol": {"a_b_c_A": [5.339, 5.117, 4.914]}, "LDA": {"a_b_c_A": [5.29, 5.077, 4.871]}, "gap_eV": {"r²SCAN+rVV10": 4.4, "r²SCAN": 4.36, "PBEsol": 3.7, "LDA": 3.76, "HSE06": 5.5}, "last_filled_and_first_empty_levels'_shifts_from_the_polar_phase_eV": {"HSE06": [-0.1, -0.15]}}, "tetragonal (P4₂/nmc)": {"search": "PET-MAD relaxed 1 start, of which 0 kept this phase, and r²SCAN+rVV10 refined 1.", "not_found": "In r²SCAN+rVV10 it distorted past our own limits for counting it as that phase. It ended 0.48 Å rms from the pure tetragonal phase, with 0 atoms over 0.7 Å from its sites, and 17% of the way to the antipolar phase. That end lies at +25.9 meV per formula unit from the polar phase."}, "non-polar orthorhombic (Pbcn)": {"search": "PET-MAD relaxed 19 starts, of which 17 kept this phase, and r²SCAN+rVV10 refined 1.", "r²SCAN+rVV10": {"a_b_c_A": [5.34, 5.116, 5.519], "volume_per_cation_site_A3": 37.69, "by_element": {"Sn": {"coordination": 6.0, "bond_A": 2.094, "bader_charge_e": 2.59}, "Hf": {"coordination": 5.9, "bond_A": 2.109, "bader_charge_e": 2.75}, "O": {"coordination": 3.0, "bond_A": 2.108, "bader_charge_e": -1.37}}, "mean_stress_in_the_plane_GPa": 12.1}, "r²SCAN": {"a_b_c_A": [5.36, 5.128, 5.538]}, "PBEsol": {"a_b_c_A": [5.339, 5.117, 5.521]}, "LDA": {"a_b_c_A": [5.29, 5.077, 5.465]}, "gap_eV": {"r²SCAN+rVV10": 4.4, "r²SCAN": 4.32, "PBEsol": 3.66, "LDA": 3.78, "HSE06": 5.51}, "last_filled_and_first_empty_levels'_shifts_from_the_polar_phase_eV": {"HSE06": [-0.1, -0.15]}}, "best-oriented polar": {"search": "PET-MAD relaxed 18 starts, of which 18 kept this phase, and r²SCAN+rVV10 refined 2.", "r²SCAN+rVV10": {"a_b_c_A": [5.34, 5.116, 4.964], "angles_deg": [90.3, 90.0, 90.0], "volume_per_cation_site_A3": 33.9, "by_element": {"Sn": {"coordination": 6.0, "bond_A": 2.097, "bader_charge_e": 2.58}, "Hf": {"coordination": 6.6, "bond_A": 2.136, "bader_charge_e": 2.73}, "O": {"coordination": 3.3, "bond_A": 2.134, "bader_charge_e": -1.36}}, "mean_stress_in_the_plane_GPa": 5.7}, "r²SCAN": {"a_b_c_A": [5.36, 5.128, 4.982], "angles_deg": [90.4, 90.0, 90.0]}, "PBEsol": {"a_b_c_A": [5.339, 5.117, 4.963], "angles_deg": [90.3, 90.0, 90.0]}, "LDA": {"a_b_c_A": [5.29, 5.077, 4.916], "angles_deg": [90.3, 90.0, 90.0]}, "gap_eV": {"r²SCAN+rVV10": 4.52, "r²SCAN": 4.57, "PBEsol": 3.79, "LDA": 3.79, "HSE06": 5.64}, "last_filled_and_first_empty_levels'_shifts_from_the_polar_phase_eV": {"HSE06": [-0.03, 0.06]}}}, "r²SCAN+rVV10_structure_of_the_polar_phase": {"cell_A": [[10.679, 0.0, 0.0], [0.0, 10.232, 0.0], [0.002, -0.06, 9.995]], "fractional_positions": {"Sn": "0.0243 0.0025 0.0071; 0.2270 0.5025 0.2581", "Hf": "0.0165 0.0078 0.4993; 0.9846 0.2400 0.2484; 0.9809 0.2416 0.7506; 0.0174 0.5082 0.9989; 0.0118 0.5060 0.5034; 0.9834 0.7412 0.2526; 0.9847 0.7447 0.7500; 0.2378 0.0073 0.2519; 0.2330 0.0070 0.7504; 0.2658 0.2458 0.0011; 0.2662 0.2403 0.5016; 0.2324 0.5079 0.7480; 0.2696 0.7400 0.0004; 0.2649 0.7417 0.4987; 0.5141 0.0087 0.9991; 0.5157 0.0075 0.4989; 0.4866 0.2451 0.2505; 0.4828 0.2441 0.7498; 0.5177 0.5096 0.9976; 0.5162 0.5066 0.4984; 0.4870 0.7432 0.2484; 0.4832 0.7426 0.7471; 0.7341 0.0073 0.2470; 0.7320 0.0088 0.7492; 0.7640 0.2445 0.9978; 0.7658 0.2416 0.4978; 0.7356 0.5067 0.2490; 0.7344 0.5097 0.7488; 0.7661 0.7455 0.9999; 0.7646 0.7439 0.5002", "O": "0.1409 0.1397 0.1259; 0.1133 0.1423 0.3752; 0.1377 0.1425 0.6263; 0.1051 0.1374 0.8759; 0.0682 0.4048 0.1764; 0.1807 0.4063 0.4337; 0.0651 0.4090 0.6790; 0.1820 0.4072 0.9248; 0.1452 0.6364 0.1260; 0.1094 0.6392 0.3766; 0.1362 0.6432 0.6251; 0.1121 0.6431 0.8757; 0.0703 0.9043 0.1818; 0.1830 0.9077 0.4276; 0.0671 0.9088 0.6762; 0.1841 0.9061 0.9278; 0.3899 0.1133 0.1249; 0.3642 0.1070 0.3751; 0.3873 0.1076 0.6248; 0.3573 0.1115 0.8746; 0.3190 0.3465 0.1789; 0.4320 0.3409 0.4285; 0.3169 0.3424 0.6777; 0.4320 0.3437 0.9278; 0.3993 0.6192 0.1153; 0.3593 0.6066 0.3662; 0.3866 0.6088 0.6187; 0.3621 0.6080 0.8694; 0.3207 0.8456 0.1759; 0.4317 0.8401 0.4276; 0.3162 0.8417 0.6763; 0.4316 0.8447 0.9229; 0.6397 0.1422 0.1231; 0.6129 0.1414 0.3729; 0.6370 0.1427 0.6230; 0.6057 0.1412 0.8735; 0.5695 0.4083 0.1752; 0.6814 0.4065 0.4253; 0.5668 0.4095 0.6769; 0.6832 0.4093 0.9243; 0.6442 0.6410 0.1235; 0.6113 0.6405 0.3732; 0.6371 0.6419 0.6228; 0.6120 0.6444 0.8730; 0.5687 0.9083 0.1749; 0.6817 0.9079 0.4250; 0.5665 0.9075 0.6749; 0.6820 0.9100 0.9274; 0.8912 0.1057 0.1158; 0.8629 0.1079 0.3690; 0.8875 0.1089 0.6194; 0.8506 0.1206 0.8646; 0.8194 0.3399 0.1774; 0.9318 0.3416 0.4254; 0.8175 0.3453 0.6729; 0.9316 0.3457 0.9268; 0.8918 0.6082 0.1247; 0.8603 0.6083 0.3753; 0.8865 0.6102 0.6251; 0.8623 0.6127 0.8743; 0.8190 0.8415 0.1786; 0.9321 0.8417 0.4288; 0.8171 0.8432 0.6775; 0.9321 0.8475 0.9273"}}, "run_times": ["one phase's search with PET-MAD, and its r²SCAN+rVV10 relaxations in our DFT code, 3 runs (96 atoms): 221 to 1,006 s each on 4 vCPUs (AMD EPYC).", "one phase's search with PET-MAD, and its r²SCAN+rVV10 relaxations in our DFT code, 7 runs (96 atoms): 161 to 696 s each on 8 vCPUs (AMD EPYC).", "tighter r²SCAN+rVV10 relaxations of the phases in our DFT code, 6 runs (96 atoms): 62 to 194 s each on 8 vCPUs (AMD EPYC 9755, Intel Xeon).", "one phase's r²SCAN+rVV10 relaxations in our DFT code as a clamped film, with starts and steps from PET-MAD, 6 runs (96 atoms): 171 to 318 s each on 8 vCPUs (AMD EPYC, AMD EPYC 9755, Intel Xeon).", "r²SCAN+rVV10 single points in our DFT code, with a search for lower electronic states and Bader charges (96 atoms): 2,893 s on 8 vCPUs (AMD EPYC 9755).", "the phases, bands and saddle relaxed again in r²SCAN, in our DFT code, with steps from PET-MAD (96 atoms): 3,146 s on 8 vCPUs (AMD EPYC 9755).", "tighter r²SCAN relaxations of the phases in our DFT code (96 atoms): 337 s on 8 vCPUs (AMD EPYC 9755).", "r²SCAN single points in our DFT code, with a search for lower electronic states (96 atoms): 1,265 s on 8 vCPUs (AMD EPYC 9755).", "the phases, bands and saddle relaxed again in PBEsol, in our DFT code, with steps from PET-MAD (96 atoms): 2,147 s on 8 vCPUs (AMD EPYC 9755).", "tighter PBEsol relaxations of the phases in our DFT code (96 atoms): 286 s on 8 vCPUs (AMD EPYC 9755).", "PBEsol single points in our DFT code, with a search for lower electronic states (96 atoms): 336 s on 8 vCPUs (AMD EPYC 9755).", "the phases, bands and saddle relaxed again in LDA, in our DFT code, with steps from PET-MAD (96 atoms): 2,373 s on 8 vCPUs (AMD EPYC 9755).", "tighter LDA relaxations of the phases in our DFT code (96 atoms): 284 s on 8 vCPUs (AMD EPYC 9755).", "LDA single points in our DFT code, with a search for lower electronic states (96 atoms): 212 s on 8 vCPUs (AMD EPYC 9755).", "HSE06 single points in our DFT code, with a search for lower electronic states, 2 runs (96 atoms): 59 to 80 s each on one H100."]}